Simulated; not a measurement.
{"formula": "BaPdAu2", "space_group": "R-3m", "property": "optical response and colour of a metal", "method": {"name": "r²SCAN", "program": "dft", "known_error": "In our tests on 21 metals, its reflectance near 633 nm missed the measured one by 4 percentage points in the median, but by 19 to 28 in copper, TiN and AuAl₂, and in an earlier test by 38 in VN."}, "notes": ["The spectrum is that of independent particles, without local fields or spin–orbit coupling. The free electrons' damping isn't calculated, but taken as 0.1 eV. The transitions between bands are smeared by 0.1 eV, and their lifetimes, which would smooth peaks and dips, are left out.", "A reflectance is a flat surface's at normal incidence, and the colour is that of its mirror reflection in daylight. They and ε are means over polarisations. The film is free-standing and has that mean ε, and the sunlight is AM1.5G. The sphere is far smaller than the wavelength, and a value for a range is a mean over photon energy. The dip is the lowest clear local minimum from 390 to 750 nm, and its place is only rough.", "r²SCAN puts the filled d bands of Au too high, so any transitions from them begin too low, in a true metal by some tenths of an eV.", "The lowest plasmon is taken as the first energy at which ε₁ rises through zero with an ε₂ under 2, or under 5 if that zero is sharp. The strongest peak of energy loss can lie far higher. Over 8 eV ε₁ often grazes zero, so the plasmon can be many eV wide, and another zero could have counted. Its energy hasn't been tested against measurement."], "structure": {"cell": {"a": 4.67, "c": 16.274}, "sites": [["Ba", "3a", 0, 0, 0], ["Pd", "3b", 0, 0, 0.5], ["Au", "6c", 0, 0, 0.1978]], "relaxed_in": "r²SCAN", "starting_structure": "a calculated one from the Alexandria database"}, "values": {"unscreened_plasma_energy_of_free_electrons_eV": 5.12, "least_unscreened_plasma_energy_over_polarisations_eV": 2.53, "polarisation_of_plasmon_and_onset": "across c", "lowest_plasmon_eV": 20.09, "interband_onset_eV": null, "reflectance_percent": {"450 nm": 44, "550 nm": 45, "633 nm": 48, "650 nm": 47}, "permittivity_at_633_nm": {"ε1": -1.6, "ε2": 11}, "dip_in_reflectance": {"wavelength_nm": 720, "reflectance_percent": 44}, "interband_ε2": {"0.5 eV": 14, "0.75 eV": 8.0, "1 eV": 6.6, "1.25 eV": 8.7, "1.5 eV": 9.4, "2 eV": 10, "3 eV": 6.4, "5 eV": 4.6}, "plasmonic_quality_−ε1/ε2_at_633_nm": 0.14, "colour_CIELAB": {"L*": 74, "a*": 2, "b*": 2, "C*": 2}, "sunlight_absorbed_by_an_opaque_piece_percent": 48, "daylight_through_a_10_nm_film_percent": 41, "width_of_hyperbolic_range_eV": 0.0, "absorption_of_a_small_sphere_in_water_um2_per_um3": {"400 to 700 nm": 21, "700 to 1350 nm": 8.0}, "mean_interband_ε2_from_800_to_2500_nm": 8.6}, "ground_state": {"method": "r²SCAN", "program": "dft", "energy_above_hull_meV_per_atom": 100, "magnetic_order": "none"}, "notes_on_the_results": {"notes": ["The free electrons' plasma energy is 5.12 eV (6.0 across c and 2.5 along c). The plasmon is given for light polarised across c, where the crystal conducts best. That polarisation's ε₁ first rises through zero at 5.52 eV, but with an ε₂ of 2.6 that is too damped to count as a plasmon. With such a loss a zero counts only if its width is under a fifth of its energy, and this one's width is 3.37 eV. The lowest zero that is sharp, or has little loss, is the plasmon at 20.09 eV.", "Up to 8 eV, the mean ε₂ of the transitions between bands has a local peak of 11 at 1.9 eV. For light polarised across c, the ε₂ of the transitions between bands is already over 1 at 0.3 eV, the lowest energy that is looked at, so no onset is given. A clear window, in which it stays under 1 just above the plasmon, is looked for only where the plasmon lies under 5 eV.", "At 633 nm, by axis, ε is −6.2 + 14i across c and 7.7 + 5.1i along c. Depending on the polarisation, it reflects 59% across c and 27% along c, a contrast of 31 points by the unrounded values.", "Between 0.5 and 5 eV, a small sphere of it in water absorbs with its most prominent peak at 4.88 eV, where its cross-section for each volume is 85 μm² per μm³ and ε is −1.2 + 3.2i for the polarisation that absorbs most. The sphere's plasmon needs ε₁ near −3.5 and a small ε₂.", "From 0.74 eV to 5.52 eV, ε₁ is negative for one polarisation and positive for another, and that is the widest of several such stretches. But to count as hyperbolic it has to be larger in size than ε₂ in both, and no such range is 0.05 eV wide. Within that stretch it comes nearest at 1.27 eV, where ε is −12 + 13i across c and 4.4 + 4.8i along c."]}, "run_times": {"this_property": ["r²SCAN single point with independent-particle optics (4 atoms, 675 k-points, 73 bands, k·p interpolation between the k-points): 36 s on 4 vCPUs (AMD EPYC)."]}}